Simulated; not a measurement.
{"formula": "K3ScV2O8", "space_group": "P-3m1", "property": "electric field gradients and quadrupole couplings", "method": {"name": "r²SCAN", "program": "dft", "known_error": "In our tests on 74 crystals, 83 quadrupole couplings of various elements lay typically 10% from the measured ones, and within 25% four times in five, though small ones can be far off."}, "notes": ["The gradients are for atoms at rest. Vzz is the tensor's principal value of largest size. A coupling is the size of eQVzz/h, for the isotope's tabulated quadrupole moment Q (Stone, IAEA, INDC(NDS)-0833, 2021). A site's number counts its element's sites in the structure's order.", "The remaining notes are on the crystal's structure and ground state.", "In a chromate or an alkali metal's vanadate, the gap in r²SCAN can be too wide, as four were by 15 to 23% in our tests."], "caution": "Some of these results are doubtful; see the notes after them.", "values": {"sites": {"K1": {"Vzz_1e21_V_per_m2": -1.65, "asymmetry": 0.0, "isotope": "39K", "quadrupole_coupling_size_MHz": 2.41, "highest_NQR_line_MHz": 1.21}, "K2": {"Vzz_1e21_V_per_m2": -0.144, "asymmetry": 0.0, "isotope": "39K", "quadrupole_coupling_size_MHz": 0.211, "highest_NQR_line_MHz": 0.105}, "Sc": {"Vzz_1e21_V_per_m2": -0.66, "asymmetry": 0.0, "isotope": "45Sc", "quadrupole_coupling_size_MHz": 3.49, "highest_NQR_line_MHz": 0.749}, "V": {"Vzz_1e21_V_per_m2": -2.69, "asymmetry": 0.0, "Vzz_axis": "along c (towards a neighbouring O)", "isotope": "51V", "quadrupole_coupling_size_MHz": 3.38, "highest_NQR_line_MHz": 0.724}, "O1": {"Vzz_1e21_V_per_m2": 0.39, "asymmetry": 0.0, "isotope": "17O", "quadrupole_coupling_size_MHz": 0.243, "highest_NQR_line_MHz": 0.073}, "O2": {"Vzz_1e21_V_per_m2": 2.33, "asymmetry": 0.88, "isotope": "17O", "quadrupole_coupling_size_MHz": 1.44, "highest_NQR_line_MHz": 0.389}}}, "structure": {"cell": {"a": 5.755, "c": 7.422}, "sites": [["K", "1a", 0, 0, 0], ["K", "2d", "1/3", "2/3", 0.317], ["Sc", "1b", 0, 0, 0.5], ["V", "2d", "1/3", "2/3", 0.7502], ["O", "2d", "1/3", "2/3", 0.9718], ["O", "6i", 0.1704, 0.8296, 0.6681]], "relaxed_in": "r²SCAN", "starting_structure": "a measured one from the Crystallography Open Database"}, "ground_state": {"method": "r²SCAN", "program": "dft", "energy_above_hull_meV_per_atom": 0, "magnetic_order": "none"}, "notes_on_the_results": {"notes": ["By Löwdin's projections, V's d orbitals hold 3.33 electrons, and dxy + dx²−y² − (dxz + dyz)/2 − dz² is −0.16, with z along the axis of Vzz. These counts move charge from anions to cations, so they compare only between sites with like neighbours, and to about 0.03 electron. A positive imbalance makes Vzz more positive, but uneven p orbitals, which aren't counted, often outweigh it.", "Where the asymmetry is near 1, Vzz's sign and axis say little."]}, "run_times": {"this_property": ["r²SCAN single point with electric field gradients (14 atoms, 240 k-points): 11 s on 4 vCPUs (AMD EPYC).", "r²SCAN single point (14 atoms, 240 k-points): 15 s on 4 vCPUs (AMD EPYC).", "Together these used 1.7 vCPU-minutes."]}}